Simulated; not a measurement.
{"formula": "SrCaSeS", "space_group": "R3m", "property": "piezoelectric response", "method": {"name": "r²SCAN+rVV10, from the Berry phases and stresses of strained cells, the Born charges and the vibrations at Γ, at 0 K, with the response to a field in r²SCAN", "program": "dft", "known_error": "In our tests of r²SCAN on three crystals like wurtzite, d₃₃ was 2 to 20% from the measured one, and a soft crystal's coefficients, or those whose electrons' and atoms' parts largely cancel, can be much further off."}, "notes": ["The coefficients are the independent ones of one domain, in Voigt's notation, with x along a and y in the plane of a and b. e is for a held strain, and d for a free crystal. Both change sign in the inverted crystal.", "The remaining notes are on the crystal's structure and ground state.", "The gap in r²SCAN+rVV10 is typically 20 to 30% too narrow, by our tests."], "caution": "Some of these results are doubtful; see the notes after them.", "values": {"largest_longitudinal_e_C_per_m2": 0.07, "largest_longitudinal_d_pC_per_N": 0.7, "largest_shear_d_pC_per_N": 1.2, "size_of_hydrostatic_d_pC_per_N": 0.4, "largest_longitudinal_g_mV_m_per_N": 7.4, "largest_thickness_coupling_k2_percent": 0.0, "largest_shear_thickness_coupling_k2_percent": 0.1, "largest_clamped_film_e31f_C_per_m2": 0.04, "largest_harvesting_figure_GPa": 0.02, "e_C_per_m2": {"e15": 0.04, "e22": -0.04, "e31": 0.03, "e33": 0.0}, "d_pC_per_N": {"d15": 0.6, "d22": -0.5, "d31": 0.3, "d33": -0.2}, "elastic_constants_GPa": {"C11": 98.9, "C12": 27.7, "C13": 35.2, "C33": 92.8, "C44": 44.7, "C14": 11.0}}, "structure": {"cell": {"a": 4.212, "c": 20.676}, "sites": [["Sr", "3a", 0, 0, 0], ["Ca", "3a", 0, 0, 0.4944], ["Se", "3a", 0, 0, 0.2425], ["S", "3a", 0, 0, 0.7513]], "relaxed_in": "r²SCAN+rVV10", "starting_structure": "a calculated one from the Alexandria database"}, "ground_state": {"method": "r²SCAN+rVV10", "program": "dft", "energy_above_hull_meV_per_atom": 30, "magnetic_order": "none"}, "notes_on_the_results": {"notes": ["The longitudinal e is largest in size along (x, y, z) = (0.00, −0.91, 0.42), at +0.07 C/m². Of that, −0.01 comes from the electrons with the atoms held, and +0.08 from the atoms' shifts, to which the vibration at 201 cm⁻¹ (65% S and 28% Ca, by kinetic energy) gives +0.14.", "A plate's most nearly longitudinal thickness vibration has a coupling k² of under 0.1%, however the plate is cut. A shear thickness vibration's k² is up to 0.1%, with the normal along a. Its motion is along (x, y, z) = (0.00, 0.56, 0.83), with an e of 0.06 C/m² in size and a stiffness at zero field of 52.1 GPa. The static permittivity along that normal is 10.5.", "In a film that its substrate holds in the plane, the transverse coefficient e₃₁,f, which is the charge on its faces for a stretch in the plane, is up to 0.04 C/m² in size, with the film's normal along (x, y, z) = (0.00, −1.00, 0.05). The harvesting figure e₃₁,f²/ε is under 0.1 GPa.", "In size, the largest longitudinal d is 0.7 pC/N, along (x, y, z) = (0.00, −0.94, 0.34). The largest voltage coefficient g of a plate with electrodes on its faces, which is d over the free crystal's permittivity, both along its normal, is 7.4 mV m/N, along (x, y, z) = (0.00, −0.94, 0.35). The largest shear coefficient of any cut is 1.2 pC/N in size, with the field along a, and the shear in a plane that contains the field. The hydrostatic coefficient, which is the polarisation that an equal pressure on all sides gives, is 0.4 pC/N in size. For a field along the polar axis, in whichever sense gives the larger result, the least of the three principal strain coefficients is −0.2 pC/N. That is no further from zero than its error of 0.8 pC/N, so its sign isn't settled.", "No total e here reaches 0.1 C/m², and two programs' values can differ by 0.02 C/m², so e and the figures that follow from it are rough."]}, "run_times": {"this_property": ["r²SCAN+rVV10 finite-difference Γ-point phonons with their ground state (4 atoms, 108 k-points): 62 s on 4 vCPUs (Intel Xeon).", "r²SCAN DFPT permittivity and Born charges with their ground state (4 atoms, 108 k-points, further k-points of its own for the field's response): 21 s on 4 vCPUs (AMD EPYC).", "r²SCAN+rVV10 single point with Berry-phase polarisation, 5 runs (4 atoms, 6×6×6 k-mesh): 8 to 27 s each on 4 vCPUs (Intel Xeon), summing to 82 s.", "Together these used 11 vCPU-minutes."]}}